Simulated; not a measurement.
{"formula": "Pd8AuGa2", "space_group": "C2/m", "property": "orbital make-up of the electronic states", "method": {"name": "r²SCAN, with Löwdin's projections of the states", "program": "our DFT code", "known_error": "In our tests on 61 crystals, our DFT code and VASP agreed within 0.05 eV on a centre and 1 point on a share nine times in ten, but another choice of orbitals often changes a share by 10 to 60% of itself, and typically moves a centre by 0.1 eV, or by 0.3 for an early metal's d and 0.7 for a metal's p."}, "notes": ["Our DFT code projects the states on free atoms' orbitals, made orthogonal by Löwdin's method, and our own script averages over energy, so counts and shares are approximate.", "A shell's centre is the mean energy of the middle 80% of its filled states, over all its element's atoms, and its marks are the means around their 10% and 90% points. Its count includes its share of the bonds, so a formally empty shell has one too.", "Energies are from the Fermi level, and states are counted down to −12 eV, or −17 for Ga 4s and Ga 4p. A shell may have gaps between its marks, so its centre is a mean and needn't be a level. Weight in a distant band can pull a mark far out, and the centre too.", "Densities of states are of both spins, and are converged to about 5%, except beside narrow peaks and in dips. Those at the Fermi level are averaged over about 0.1 eV, so beside a steep edge they take in its tail.", "The rest of the states lies in shells that aren't named, such as most elements' outer s, or in no orbital, as between the atoms. Most metals' empty p shells aren't projected on, so their neighbours' counts and shares take in part of that weight.", "These states are calculated without spin–orbit coupling, which would split Au 5d."], "values": {"filled_shells": {"Pd 4d": {"electrons_per_atom": 9.3, "centre_eV": -2.6, "lower_mark_eV": -4.7, "upper_mark_eV": -0.8}, "Au 5d": {"electrons_per_atom": 9.7, "centre_eV": -4.09, "lower_mark_eV": -5.3, "upper_mark_eV": -1.5}, "Ga 4s": {"electrons_per_atom": 1.1, "centre_eV": -7.17, "lower_mark_eV": -8.9, "upper_mark_eV": -2.1}, "Ga 4p": {"electrons_per_atom": 2.0, "centre_eV": -3.98, "lower_mark_eV": -6.3, "upper_mark_eV": -1.2}}, "states_at_the_fermi_level_per_eV_per_atom": 0.46, "mean_states_per_eV_per_atom_in_ranges_from_the_fermi_level": {"−1.5 to 0 eV": 1.36, "−0.3 to 0 eV": 0.55, "0 to 0.3 eV": 0.35, "0 to 1.5 eV": 0.32}, "shares_at_the_fermi_level_percent": {"Pd 4d": 69, "Ga 4p": 10, "Ga 4s": 3, "Au 5d": 3, "the rest": 15}, "states_at_the_fermi_level_per_eV_per_atom_of_its_element": {"Pd 4d": 0.43, "Au 5d": 0.13, "Ga 4s": 0.076, "Ga 4p": 0.26}}, "structure": {"cell": {"a": 13.778, "b": 4.024, "c": 6.343, "beta": 110.12}, "sites": [["Pd", "4i", 0.1044, 0, 0.4706], ["Pd", "4i", 0.1794, 0, 0.9261], ["Pd", "4i", 0.3449, 0, 0.7769], ["Pd", "4i", 0.4576, 0, 0.2721], ["Au", "2a", 0, 0, 0], ["Ga", "4i", 0.2832, 0, 0.3388]], "relaxed_in": "r²SCAN", "starting_structure": "a calculated one from the Alexandria database"}, "ground_state": {"method": "r²SCAN", "program": "our DFT code", "energy_above_hull_meV_per_atom": 8, "magnetic_order": "none"}, "notes_on_the_results": {"notes": ["Within 1.5 eV of the Fermi level the density of states, per eV and atom and averaged over about 0.1 eV, is highest (1.99) at −1.40 eV. Within 1.5 eV of the Fermi level it is lowest (0.30) at +0.40 eV."]}, "run_times": {"this_property": ["Our DFT code, r²SCAN single point with density of states (11 atoms, 486 k-points, 3,179-point k-mesh for the density of states): 76 s on 16 vCPUs (AMD EPYC)."]}}